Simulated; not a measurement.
{"formula": "Y2Co3Ru", "space_group": "R-3m", "property": "relaxed structure and formation energy", "method": {"name": "r²SCAN", "program": "dft", "known_error": "On magnetic metals in our tests, it missed measured formation enthalpies by 0.08 eV per atom and volumes by 2% on average. Its competing phases and elements may have used one too. Put on one zero, their energies agreed within 0.13 meV per atom in nine of ten, but about one magnetic run in fifty ended in another state."}, "notes": ["A learned potential took the relaxation's first steps, and DFT finished it. No distortion of lower symmetry was looked for, except any that an order of spins or orbitals brings, so the crystal may be unstable against one.", "The hull is built from a list of measured and predicted phases of these elements, in the same method. Most of those were relaxed by a learned potential and then loosely by DFT, which in a few left the potential's cell as it was.", "In our tests the cohesive energies of 22 transition metals missed by 0.4 eV per atom on average, and a compound carries its elements' errors in proportion.", "The states at the Fermi level are averaged over about 0.1 eV.", "The formation energy is relative to hcp Y (ferromagnetic in r²SCAN, unlike the real metal; the moments lower that metal by about 40 meV per Y atom), ferromagnetic fcc Co (lower in r²SCAN than its usual form) and hcp Ru.", "Our list of phases has no other structure of this formula, so none was compared.", "r²SCAN puts the magnetic metals Cr, Fe and Co too low in energy beside many of their compounds, so one that has been made can seem unstable, most of all where that element is among its competing phases. In our tests, the formation energies of CoSb, Co₂P, Zr₂Co, HfCo₂, FeGe, FeSi and Cr₃Si lay about 0.1 to 0.2 eV per atom above measured ones, but those of Pt's alloys with Cr or Fe (CrPt₃, FePt, FePt₃ and Fe₃Pt) lay about as far below.", "The calculation leaves out spin–orbit coupling, which is strong on Ru, and can change or remove the moments, and with them the order and any gap.", "r²SCAN can give a metal moments that are too large, or that the real one lacks, and can choose the wrong order."], "structure": {"cell": {"a": 5.202, "c": 12.482}, "sites": [["Y", "6c", 0, 0, 0.3732], ["Co", "9d", 0.5, 0, 0.5], ["Ru", "3a", 0, 0, 0]], "relaxed_in": "r²SCAN", "before_relaxation": {"source": "a calculated one from the Alexandria database", "space_group": "R-3m", "cell": {"a": 5.141, "c": 12.635}, "sites": [["Y", "6c", 0, 0, 0.3747], ["Co", "9d", 0.5, 0, 0.5], ["Ru", "3a", 0, 0, 0]]}}, "values": {"formation_energy_eV_per_atom": -0.175, "energy_above_hull_meV_per_atom": 22, "cohesive_energy_eV_per_atom": 4.96, "band_gap_eV": 0.0, "states_at_fermi_level_per_eV_per_atom": 0.51, "unenhanced_sommerfeld_coefficient_mJ_per_K2_per_mol_of_atoms": 1.21, "density_g_per_cm3": 7.76, "volume_Å3_per_atom": 16.25, "magnetic_order": "ferromagnetic", "kind_of_order_is_decided_in_this_method": true, "net_moment_μB_per_formula_unit": 4.42, "dimensions_of_bonding": 3, "is_polar": false, "nearest_neighbours_Å": {"Co–Ru": 2.57, "Y–Co": 2.98}, "neighbours": {"Y": "9 Co (3 at 2.98 and 6 at 3.04 Å), 3 Ru at 3.04 Å and 4 Y (3 at 3.16 and 1 at 3.17 Å)", "Co": "2 Ru at 2.57 Å, 4 Co at 2.60 Å and 6 Y (2 at 2.98 and 4 at 3.04 Å) [icosahedron]", "Ru": "6 Co at 2.57 Å and 6 Y at 3.04 Å [icosahedron]"}, "lowest_mixture_of_other_formulas": [{"formula": "Y3Co8", "space_group": "Im-3m", "share_of_atoms": 0.688, "formation_energy_eV_per_atom": -0.14, "structure_is_by_analogy": true}, {"formula": "Y3Ru2", "space_group": "I4/mmm", "share_of_atoms": 0.156, "formation_energy_eV_per_atom": -0.331, "structure_is_by_analogy": true}, {"formula": "YRu2", "space_group": "P6_3/mmc", "share_of_atoms": 0.156, "formation_energy_eV_per_atom": -0.314, "structure_is_from": "the Materials Project"}], "energy_above_that_mixture_meV_per_atom": 22, "lower_form_from_the_search_of_magnetic_orders": {"space_group": "C2/m", "cell": {"a": 9.229, "b": 4.986, "c": 5.081, "beta": 123.03}, "sites": [["Y", "4i", 0.3742, 0, 0.6229], ["Co", "2a", 0, 0, 0], ["Co", "4e", 0.25, 0.25, 0], ["Ru", "2c", 0, 0, 0.5]]}}, "notes_on_the_results": {"notes": ["The search of magnetic orders also led to another form, with space group C2/m and 16.33 Å³ per atom, which is 4 meV per atom lower. That form is ferromagnetic, with moments of up to 1.76 μB within atomic spheres.", "Neighbours in that form: Y has 3 Ru (2 at 2.96 and 1 at 3.16 Å), 9 Co at 2.97 to 3.17 Å and 4 Y (2 at 3.15, 1 at 3.18 and 1 at 3.22 Å). Co1 has 2 Ru at 2.54 Å, 4 Co at 2.62 Å and 6 Y (4 at 2.97 and 2 at 3.17 Å) [icosahedron]. Co2 has 4 Co (2 at 2.49 and 2 at 2.62 Å), 2 Ru at 2.63 Å and 6 Y (4 at 2.99 and 2 at 3.16 Å) [icosahedron]. Ru has 6 Co (2 at 2.54 and 4 at 2.63 Å) and 6 Y (4 at 2.96 and 2 at 3.16 Å) [icosahedron].", "The other values and the later notes are of the crystal, and not of that form.", "The relaxed crystal is itself among the listed phases, one from Alexandria."]}, "run_times": {"relaxation_and_ground_state": ["The learned potential PET-OMat, first guess at the structure, which DFT may not use (6 atoms): 15 s on 4 vCPUs (AMD EPYC).", "r²SCAN single point, 8 runs: from 8 s (6 atoms, 98 k-points, spin-polarised) to 37 s (12 atoms, 256 k-points, spin-polarised, light settings) on 4 vCPUs (AMD EPYC), summing to 2.4 min.", "r²SCAN single point, 7 runs (spin-polarised): from 17 s (6 atoms, 960 k-points) to 37 s (12 atoms, 256 k-points, light settings) on 16 vCPUs (AMD EPYC), summing to 2.9 min.", "r²SCAN relaxation, 4 runs (spin-polarised): from 12 s (6 atoms, 432 k-points, 6 steps) to 68 s (12 atoms, 192 k-points, 12 steps) on 16 vCPUs (AMD EPYC), summing to 2.0 min.", "r²SCAN single point (6 atoms, 8×8×8 k-mesh, spin-polarised, light settings): 29 s on 4 vCPUs (AMD EPYC).", "r²SCAN single point (12 atoms, 256 k-points, spin-polarised, light settings): 39 s on 16 vCPUs (AMD EPYC).", "r²SCAN single point with band energies (6 atoms, 1,024 k-points, bands at 247 k-points, spin-polarised): 19 s on 16 vCPUs (AMD EPYC).", "Together these used 1.8 vCPU-hours."]}}